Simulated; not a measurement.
{"formula": "Cr3B4", "space_group": "Immm", "property": "dilute substitutional solute", "of": {"solute": "Cu"}, "method": {"name": "r²SCAN supercell, relaxed in a fixed cell and corrected for its strain", "program": "dft", "known_error": "In pure non-magnetic metals, plain r²SCAN missed 22 measured heats of solution by 0.13 eV on average and up to 0.5, 32 changes of volume by 0.6 Å³ and up to 3.8, with transition metals' the worst, and 18 bindings with a vacancy by 0.07 eV and up to 0.2, and all three heats at saturation were 0.3 to 0.7 eV too high; no compound was checked; no magnet was checked in this functional."}, "notes": ["One atom of Cu took the place of one of Cr or B in an antiferromagnetic supercell of 84 atoms that repeats every 9.1 Å, and the atoms were relaxed in the fixed cell. Each of four unlike sites was calculated.", "An element's sites are numbered in the order in which the structure lists them.", "The remaining notes are on the crystal's structure and ground state.", "r²SCAN puts the magnetic metals Cr, Fe and Co too low in energy beside many of their compounds, so one that has been made can seem unstable, most of all where that element is among its competing phases.", "r²SCAN can give a metal moments that are too large, or that the real one lacks, and can choose the wrong order."], "caution": "The crystal's structure or ground state is in some doubt; see the notes after the results.", "structure": {"cell": {"a": 2.913, "b": 3.066, "c": 12.849}, "sites": [["Cr", "2a", 0, 0, 0], ["Cr", "4j", 0.5, 0, 0.1853], ["B", "4i", 0, 0, 0.4337], ["B", "4j", 0.5, 0, 0.3592]], "relaxed_in": "r²SCAN", "starting_structure": "a measured one from the Crystallography Open Database"}, "values": {"replaces": "Cr", "site": ["Cr", "4j", 0.5, 0, 0.1853], "heat_of_solution_from_its_element_eV": 0.91, "chemical_potential_of_the_replaced_atom_for_that_heat_from_its_element_eV": -0.64, "heat_of_solution_at_saturation_eV": 0.91, "change_of_volume_Å3_per_solute_atom": 0.1}, "ground_state": {"method": "r²SCAN", "program": "dft", "energy_above_hull_meV_per_atom": 11, "magnetic_order": "antiferromagnetic"}, "notes_on_the_results": {"notes": ["Its heat of solution on Cr2 is 0.91 eV, counted from fcc Cu (space group Fm-3m). That is for the growth of the host that favours the solute most, with a chemical potential, counted from the element at 0 K, of −0.64 eV for Cr, in equilibrium with solid CrB from the Materials Project and solid CrB₂ from the Materials Project. The heat would be 1.83 eV on Cr1, 3.09 eV on B2 and 3.22 eV on B1, in the growth that favours each. None of the compounds of Cu that were calculated would form first in that growth, so the heat at saturation is the same. The higher the heat at saturation, the less dissolves.", "With the Cu on Cr2, relaxing moves the nearest atoms: 7 B by 0.02 Å outwards on average. The Cu ends 0.05 Å off the site, and as nearest neighbours has 7 B at 2.20 to 2.24 Å. By the cell's stress and the host's bulk modulus, each atom of Cu would hardly change the crystal's volume, by 0.1 Å³. The Cu itself has next to no moment. The cell has a net moment of 3.13 μB.", "On Cr1 the Cu would change the volume by +1.9 Å³, and has 12 B at 2.31 to 2.41 Å. On B2 it would change the volume by +6.6 Å³, and has 2 B at 1.89 Å. On B1 it would change the volume by +7.6 Å³, and has 3 B at 1.85 to 1.91 Å.", "No site between the atoms was calculated. Each cell was relaxed again after the Cu had been pushed 0.3 Å off its place, so that no symmetry could hold it. That gained no more than 0.02 eV. A lower form may still have been missed. Zero-point motion and the entropy of vibrations are left out.", "The remaining notes are on the crystal's structure and ground state.", "In its magnetic order, a distortion strains the crystal by up to 0.5%, which is averaged out in the structure that is given."]}, "run_times": {"this_property": ["Choice of a supercell: 2 s on 16 vCPUs (AMD EPYC).", "r²SCAN single point (14 atoms, 1,296 k-points, spin-polarised): 1.8 min on 16 vCPUs (AMD EPYC).", "r²SCAN single point, 14 runs (spin-polarised): from 35 s (84 atoms, 24 k-points) to 8.2 min (84 atoms, 216 k-points) on 16 vCPUs (AMD EPYC), summing to 39 min.", "r²SCAN relaxation in a fixed cell, 12 runs (84 atoms, 24 k-points, spin-polarised): from 51 s (4 steps) to 3.3 min (6 steps) on 16 vCPUs (AMD EPYC), summing to 24 min.", "Together these used 17 vCPU-hours.", "Its runs, timed or not, include those on the perfect crystal, but not any shared ones behind its elements' energies and its competing phases."]}}